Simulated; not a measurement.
{"formula": "K2Na4Ge2O7", "space_group": "P2_1", "property": "refractive index and optical absorption", "method": {"name": "r²SCAN by independent particles, moved to HSE06's gap, without excitons, local fields, phonons or spin–orbit coupling", "program": "dft", "known_error": "In our tests on 54 crystals with direct gaps over 1.2 eV, it missed the refractive index measured below the gap by 3% on average, while Abbe numbers were about a quarter too high, and absorption near the edge was often only half the measured."}, "notes": ["The remaining notes are on the crystal's structure and ground state.", "The gap in r²SCAN is typically 20 to 30% too narrow, by our tests."], "values": {"refractive_index_at_long_wavelengths": 1.59, "electronic_permittivity": 2.54, "refractive_index_at_589_nm": 1.61, "birefringence_at_long_wavelengths": 0.008, "birefringence_at_589_nm": 0.008, "abbe_number": 42, "onset_of_direct_absorption_at_1_per_μm_eV": 5.14, "onset_above_band_gap_eV": 0.27, "onset_of_direct_absorption_at_10_per_μm_eV": 5.73, "direct_absorption_at_589_nm_per_μm": 0, "efficiency_of_an_ideal_solar_cell_0.5_μm_thick_by_direct_absorption_percent": 0.0}, "structure": {"cell": {"a": 5.981, "b": 29.154, "c": 5.982, "beta": 119.65}, "sites": [["K", "2a", 0.0188, 0, 0.2967], ["K", "2a", 0.1107, 0.3045, 0.3561], ["K", "2a", 0.1927, 0.6036, 0.5686], ["K", "2a", 0.4558, 0.3034, 0.0557], ["Na", "2a", 0.1661, 0.4219, 0.1281], ["Na", "2a", 0.1842, 0.1, 0.108], ["Na", "2a", 0.1998, 0.695, 0.9042], ["Na", "2a", 0.2219, 0.2014, 0.7086], ["Na", "2a", 0.2573, 0.9158, 0.7248], ["Na", "2a", 0.342, 0.5197, 0.3295], ["Na", "2a", 0.3617, 0.417, 0.7278], ["Na", "2a", 0.4052, 0.1949, 0.2995], ["Ge", "2a", 0.1864, 0.7546, 0.2968], ["Ge", "2a", 0.2365, 0.8661, 0.2995], ["Ge", "2a", 0.3219, 0.0091, 0.9367], ["Ge", "2a", 0.4513, 0.1104, 0.7669], ["O", "2a", 0.016, 0.9058, 0.2967], ["O", "2a", 0.0274, 0.9801, 0.7806], ["O", "2a", 0.0765, 0.2356, 0.9919], ["O", "2a", 0.1041, 0.8128, 0.3326], ["O", "2a", 0.1961, 0.7276, 0.5638], ["O", "2a", 0.2396, 0.5929, 0.1497], ["O", "2a", 0.2547, 0.8679, 0.0169], ["O", "2a", 0.2647, 0.0582, 0.7239], ["O", "2a", 0.2688, 0.139, 0.4732], ["O", "2a", 0.4177, 0.031, 0.2413], ["O", "2a", 0.446, 0.4733, 0.0712], ["O", "2a", 0.4503, 0.1445, 0.0087], ["O", "2a", 0.4592, 0.3748, 0.4302], ["O", "2a", 0.4749, 0.7495, 0.2927]], "relaxed_in": "r²SCAN", "starting_structure": "a calculated one from the Materials Project"}, "ground_state": {"method": "r²SCAN", "program": "dft", "energy_above_hull_meV_per_atom": 2, "magnetic_order": "none"}, "notes_on_the_results": {"notes": ["Every transition is moved up by 1.08 eV, which makes the least direct gap 4.92 eV, as in HSE06. The band gap in HSE06 is 4.87 eV, and without phonons nothing is absorbed between the two.", "The transition across r²SCAN's least direct gap, at Γ, is weak: its Kane energy 2|p|²/m is 0.11 eV, as a mean over polarisations. That is summed over the 3 transitions within about 0.03 eV of the lowest. The first transition at that point whose mean Kane energy is 1 eV or more lies 0.35 eV higher.", "The polarisations' onsets lie close together: their spread, from where one reaches 1 per μm to where all do, is 0.04 eV.", "Up to 12 eV, the mean ε₂, smoothed by 0.1 eV, has a peak of 2.1 at 9.5 eV.", "The onsets share the error of HSE06's gap. In our tests on crystals other than halides to which it gave 4 to 6 eV, HSE06 missed 14 measured band gaps by 0.4 eV on average, nearly always too narrow, and 28 edges of absorption by as much, either way."]}, "run_times": {"this_property": ["HSE06 single point with band energies (60 atoms, 9 k-points, bands at 8 k-points): 2.4 min on 32 vCPUs (Intel Xeon).", "r²SCAN single point with independent-particle optics (60 atoms, 25 k-points, 436 bands, k·p interpolation between the k-points): 2.0 min on 16 vCPUs (AMD EPYC).", "r²SCAN single point with independent-particle optics (60 atoms, 25 k-points, 1 k-point for the optics, 106 empty bands): 79 s on 16 vCPUs (AMD EPYC).", "Together these used 2.1 vCPU-hours."]}}